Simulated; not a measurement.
{"formula": "HfPd9Sb2", "space_group": "P4/mmm", "property": "optical response and colour of a metal", "method": {"name": "r²SCAN", "program": "dft", "known_error": "In our tests on 21 metals, its reflectance near 633 nm missed the measured one by 4 percentage points in the median, but by 19 to 28 in copper, TiN and AuAl₂, and in an earlier test by 38 in VN."}, "notes": ["The spectrum is that of independent particles, without local fields or spin–orbit coupling. The free electrons' damping isn't calculated, but taken as 0.1 eV. The transitions between bands are smeared by 0.1 eV, and their lifetimes, which would smooth peaks and dips, are left out.", "A reflectance is a flat surface's at normal incidence, and the colour is that of its mirror reflection in daylight. They and ε are means over polarisations. The film is free-standing and has that mean ε, and the sunlight is AM1.5G. The sphere is far smaller than the wavelength, and a value for a range is a mean over photon energy.", "The lowest plasmon is taken as the first energy at which ε₁ rises through zero with an ε₂ under 2, or under 5 if that zero is sharp."], "values": {"unscreened_plasma_energy_of_free_electrons_eV": 3.09, "least_unscreened_plasma_energy_over_polarisations_eV": 1.92, "polarisation_of_plasmon_and_onset": "across c", "lowest_plasmon_eV": null, "interband_onset_eV": null, "reflectance_percent": {"450 nm": 56, "550 nm": 61, "633 nm": 58, "650 nm": 57}, "permittivity_at_633_nm": {"ε1": 4.9, "ε2": 31}, "interband_ε2": {"0.5 eV": 38, "0.75 eV": 48, "1 eV": 40, "1.25 eV": 32, "1.5 eV": 24, "2 eV": 31, "3 eV": 15, "5 eV": 7.6}, "colour_CIELAB": {"L*": 82, "a*": -2, "b*": 4, "C*": 4}, "sunlight_absorbed_by_an_opaque_piece_percent": 42, "daylight_through_a_10_nm_film_percent": 16, "width_of_hyperbolic_range_eV": 0.0, "absorption_of_a_small_sphere_in_water_um2_per_um3": {"400 to 700 nm": 13, "700 to 1350 nm": 4.4}, "mean_interband_ε2_from_800_to_2500_nm": 37}, "structure": {"cell": {"a": 4.012, "c": 12.008}, "sites": [["Hf", "1a", 0, 0, 0], ["Pd", "1c", 0.5, 0.5, 0], ["Pd", "2e", 0, 0.5, 0.5], ["Pd", "2h", 0.5, 0.5, 0.3323], ["Pd", "4i", 0, 0.5, 0.1623], ["Sb", "2g", 0, 0, 0.3345]], "relaxed_in": "r²SCAN", "starting_structure": "a calculated one from the Alexandria database"}, "ground_state": {"method": "r²SCAN", "program": "dft", "energy_above_hull_meV_per_atom": 46, "magnetic_order": "none"}, "notes_on_the_results": {"notes": ["The free electrons' plasma energy is 3.09 eV (3.5 across c and 1.9 along c). The plasmon is given for light polarised across c, where the crystal conducts best. That polarisation's ε₁ first rises through zero at 0.59 eV, but with an ε₂ of 42 that is too damped to count as a plasmon. That polarisation has no plasmon up to 24 eV.", "Up to 8 eV, the mean ε₂ of the transitions between bands has a local peak of 31 at 2.0 eV. For light polarised across c, the ε₂ of the transitions between bands is already over 1 at 0.3 eV, the lowest energy that is looked at, so no onset is given.", "At 633 nm, depending on the polarisation, it reflects 61% across c and 53% along c, a contrast of 8 points.", "The absorption of a small sphere of it in water has no strong, clear peak between 0.5 and 5 eV, but rises to 66 μm² per μm³ by 5 eV. The sphere's plasmon needs ε₁ near −3.5 and a small ε₂.", "From 1.21 eV to 1.63 eV, ε₁ is negative for one polarisation and positive for another, and that is the widest of several such stretches. But to count as hyperbolic it has to be larger in size than ε₂ in both, and no such range is 0.05 eV wide. Within that stretch it comes nearest at 1.36 eV, where ε is 8.4 + 23i across c and −8.2 + 37i along c."]}, "run_times": {"this_property": ["r²SCAN single point with independent-particle optics (12 atoms, 324 k-points, 162-point k-mesh for the optics, 221 bands, k·p interpolation between the k-points): 3.9 min on 4 vCPUs (Intel Xeon)."]}}